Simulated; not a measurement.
{"property": "core-level binding energies and their shifts (XPS)", "surface": "Ru(0001), with a quarter layer of O in hcp hollows (2×2)", "species": "Ru(EtCp)2 (bis(ethylcyclopentadienyl)ruthenium), adsorbed whole. 1 of its C is bonded to 1 Ru of the surface; 1 of its H is bonded to 1 Ru of the surface.", "structure_from": "r²SCAN+rVV10 in our DFT code relaxed it, after a search with a learned potential. It's the lowest structure found in which the adsorbate stays whole, and its reactions, which may lead lower, weren't searched for. In that functional it lies at -1.50 eV from the clean slab and the free adsorbate.", "series": ["Core levels after adsorption of compounds of Ru on Ru(0001), with a quarter layer of O in hcp hollows (2×2), changing the ligands", "Core levels after adsorption of Ru(EtCp)2 on metals with adsorbed O, changing the metal, with its usual cover of O", "Core levels after adsorption of Ru(EtCp)2 on the metals, nitrides and oxides that meet in selective deposition, changing the surface", "Core levels after adsorption of Ru(EtCp)2 on Ru(0001), changing how the surface is ended"], "slab": "The slab was cut from the bulk crystal, with 4 atomic layers. The lowest 2 are held at the bulk's places. Here its cell has 65 Ru, 4 O, 14 C and 18 H in all, on 1.01 nm², which makes 0.99 of the added species per nm².", "definition": "A binding energy is the energy that takes one electron out of that atom's core shell, with the other electrons relaxed and the nuclei held, as in the main line of an X-ray photoelectron spectrum (XPS). It counts from the Fermi level. For a shift from a gas, the clean face's work function is added. A shift is this line less the other, so that a positive one is a higher binding energy. Its initial-state part is the change in the depth of the shell's Kohn–Sham level without a hole, and its final-state part is the rest, which is negative where the hole is better screened. Satellites, multiplets and vibrations are left out.", "method": "Plane-wave PAW DFT in VASP 6.6.1, in r²SCAN, RPBE and PBEsol, all on that one structure, with a cutoff of 450 eV, real-space projectors, Gaussian smearing of 0.15 eV, a shifted 3×3 mesh, and the Coulomb kernel cut off across the vacuum. The PAW files are Ru, O, C and H. Each energy is the difference of two self-consistent total energies, with and without the hole (ΔSCF). The hole is spherical and has no spin, and the rest of the core is frozen. The runs have no spin. The electron goes to the Fermi level. Our own classical correction, for a charge and its mirror image with the calculated dipole, takes out the repulsion of the hole's periodic images. Charges are Bader's, from critic2, and count the hole's own. They're only a rough guide to a shift, since a hole makes its atom's basin swell, and the border between two atoms of one element moves easily. So a species' gain of Bader electrons overstates what the hole draws from the slab, most of all where its atom is bonded to the surface. A bond here is a distance within about 0.4 Å of the sum of two covalent radii.", "scale": "The calculation gives only differences, so each functional is made to match one measured line of each element, which no shift depends on: Ru 3d5/2 at 280 eV from the Fermi level in ruthenium (as given by the X-Ray Data Booklet); C 1s at 290.84 eV in CH4 gas (as given by Wang and Chong, 2025).", "known_errors": "Our lab check was on faces of metals, clean and with atoms or small molecules. r²SCAN missed 19 measured shifts of the substrate's own top atoms by 0.07 eV on average, or 20% of their mean size (RPBE by 0.06 eV and PBEsol by 0.06 eV), and by 0.1 at most, and had the right sign in 15 of the 15 of 0.2 eV or more. It missed 34 binding energies by 0.20 eV on average, or 0.05% (RPBE by 0.26 eV and PBEsol by 0.27 eV), and by 0.7 at most. In a change of those from one species or surface to another it missed by 0.29 eV, or 23% of the changes' mean size. That met our own marks. It had no case like this one, with such a species on this sort of substrate, so these values' errors may be larger. A transition metal's own line in a compound is less sure: r²SCAN missed 6 measured shifts of Ti, Cr, Fe and Co between gases by 0.45 eV on average, or 18% (HSE06 by 0.30 eV). On the molecules by which we chose the PAW files, r²SCAN's shifts differed on average from those of all-electron PySCF, whose whole core relaxes, by 0.34 eV for Ru (5%; 3 molecules; 0.07 eV in the final-state part alone) and 0.05 eV for C (1%; 10 molecules; 0.03 eV in the final-state part alone). In tests on Al, Cu or Ru, a line moved by 0.02 eV on average and 0.07 at most with the holes twice as far apart, at the same coverage (6 holes, in PBEsol); by 0.01 eV on average and 0.02 at most with a finer k-mesh (6 holes, in PBEsol); by 0.04 eV on average and 0.14 at most with a cutoff of 600 eV and exact projectors (6 holes, in r²SCAN). At the top of a tall species the holes' distance moved one by 0.11 eV. No thicker slab of a metal was tested. No shift of a surface species from a free molecule was checked against measurements, and such a one also has the error of the face's vacuum level. The lines are for this coverage, and include the field of the species in the other cells. In three PBEsol tests outside metals, a quarter of the coverage moved a line by 0.14 to 0.37 eV, or 14 to 27% of the species' change to the vacuum level. A line also depends on its structure: bonds 0.02 Å shorter moved one molecule's Hf 4f by 0.22 eV.", "substrate": {"about": "Its own lines are of a hole in a supercell of 96 atoms of the bulk crystal, at the slab's calculated lattice. The scales' crystals have lattices of their own, so even a pure metal's line can differ a little from the one that sets its scale.", "binding_energy_eV": {"Ru 3d5/2": {"r²SCAN": 279.99, "RPBE": 280.0, "PBEsol": 279.99}}, "clean_face's_work_function_eV": {"r²SCAN": 5.21, "RPBE": 5.02, "PBEsol": 5.3}, "work_function_with_the_species_in_r²SCAN_eV": 3.96}, "lines": [{"line": "Ru 3d5/2", "atom": "Ru1", "which_is": "Ru in Ru(EtCp)2, bonded to 10 C", "atoms_like_it_with_itself": 1, "bond_lengths_ang": {"C": "2.16 to 2.22"}, "height_over_the_clean_face's_outermost_heavy_atom_ang": 3.1, "binding_energy_eV": {"r²SCAN": 280.14, "RPBE": 280.11, "PBEsol": 280.0}, "shifts": [{"from": "the substrate's own line", "eV": {"r²SCAN": 0.14, "RPBE": 0.11, "PBEsol": 0.01}, "initial-state_part_in_r²SCAN_eV": -1.25, "final-state_part_in_r²SCAN_eV": 1.39}, {"from": "free Ru(EtCp)2's Ru bonded to 10 C", "eV": {"r²SCAN": -0.13, "RPBE": -0.24, "PBEsol": -0.12}, "initial-state_part_in_r²SCAN_eV": 1.54, "final-state_part_in_r²SCAN_eV": -1.67}], "in_r²SCAN": {"bader_charge_without_and_with_the_hole_e": [0.62, 0.36], "species'_gain_of_bader_electrons_with_the_hole": 0.58, "correction_for_the_hole's_images_already_included_eV": -0.08}}, {"line": "C 1s", "atom": "C2", "which_is": "C in Ru(EtCp)2, bonded to H, 2 C and Ru, and to Ru of the surface", "atoms_like_it_with_itself": 1, "bond_lengths_ang": {"H": [1.14], "C": [1.45, 1.45], "Ru": [2.17], "surface Ru": [2.34]}, "height_over_the_clean_face's_outermost_heavy_atom_ang": 1.1, "binding_energy_eV": {"r²SCAN": 284.45, "RPBE": 284.5, "PBEsol": 284.56}, "shifts": [{"from": "free Ru(EtCp)2's C bonded to H, 2 C and Ru (the one at 289.87 eV in r²SCAN, 1.43, 1.43 and 2.18 Å from its heavy neighbours)", "eV": {"r²SCAN": -0.21, "RPBE": -0.28, "PBEsol": -0.14}, "initial-state_part_in_r²SCAN_eV": 1.82, "final-state_part_in_r²SCAN_eV": -2.03}], "in_r²SCAN": {"bader_charge_without_and_with_the_hole_e": [-0.28, -1.19], "species'_gain_of_bader_electrons_with_the_hole": 0.51, "correction_for_the_hole's_images_already_included_eV": -0.06}}, {"line": "C 1s", "atom": "C3", "which_is": "C in Ru(EtCp)2, bonded to H, 2 C and Ru", "atoms_like_it_with_itself": 7, "bond_lengths_ang": {"H": [1.08], "C": [1.43, 1.43], "Ru": [2.18]}, "height_over_the_clean_face's_outermost_heavy_atom_ang": 3.9, "doubt": "With a hole in every cell the work function is under 2 eV, so the species probably draws too many electrons. In one such test, putting the holes twice as far apart cut those by 30%, and the line by 0.11 eV.", "binding_energy_eV": {"r²SCAN": 284.69, "RPBE": 284.73, "PBEsol": 284.73}, "shifts": [{"from": "free Ru(EtCp)2's C bonded to H, 2 C and Ru (the one at 289.86 eV in r²SCAN, 1.43, 1.43 and 2.18 Å from its heavy neighbours)", "eV": {"r²SCAN": 0.04, "RPBE": -0.04, "PBEsol": 0.04}, "initial-state_part_in_r²SCAN_eV": 1.36, "final-state_part_in_r²SCAN_eV": -1.32}], "in_r²SCAN": {"bader_charge_without_and_with_the_hole_e": [-0.16, -1.23], "species'_gain_of_bader_electrons_with_the_hole": 0.45, "range_of_the_like_atoms'_initial-state_shifts_from_this_one_eV": [-0.01, 0.11], "correction_for_the_hole's_images_already_included_eV": -0.2}}, {"line": "C 1s", "atom": "C4", "which_is": "C in Ru(EtCp)2, bonded to 3 C and Ru", "atoms_like_it_with_itself": 2, "bond_lengths_ang": {"C": [1.43, 1.43, 1.51], "Ru": [2.21]}, "height_over_the_clean_face's_outermost_heavy_atom_ang": 3.4, "doubt": "With a hole in every cell the work function is under 2 eV, so the species probably draws too many electrons. In one such test, putting the holes twice as far apart cut those by 30%, and the line by 0.11 eV.", "binding_energy_eV": {"r²SCAN": 284.75, "RPBE": 284.78, "PBEsol": 284.83}, "shifts": [{"from": "free Ru(EtCp)2's C bonded to 3 C and Ru", "eV": {"r²SCAN": 0.0, "RPBE": -0.08, "PBEsol": 0.01}, "initial-state_part_in_r²SCAN_eV": 1.4, "final-state_part_in_r²SCAN_eV": -1.4}], "in_r²SCAN": {"bader_charge_without_and_with_the_hole_e": [-0.07, -1.18], "species'_gain_of_bader_electrons_with_the_hole": 0.45, "correction_for_the_hole's_images_already_included_eV": -0.16}}, {"line": "C 1s", "atom": "C5", "which_is": "C in Ru(EtCp)2, bonded to 3 H and C", "atoms_like_it_with_itself": 2, "bond_lengths_ang": {"H": [1.09, 1.09, 1.09], "C": [1.53]}, "height_over_the_clean_face's_outermost_heavy_atom_ang": 3.2, "doubt": "With a hole in every cell the work function is under 2 eV, so the species probably draws too many electrons. In one such test, putting the holes twice as far apart cut those by 30%, and the line by 0.11 eV.", "binding_energy_eV": {"r²SCAN": 284.86, "RPBE": 284.95, "PBEsol": 284.79}, "shifts": [{"from": "free Ru(EtCp)2's C bonded to 3 H and C", "eV": {"r²SCAN": -0.2, "RPBE": -0.25, "PBEsol": -0.19}, "initial-state_part_in_r²SCAN_eV": 1.11, "final-state_part_in_r²SCAN_eV": -1.31}], "in_r²SCAN": {"bader_charge_without_and_with_the_hole_e": [0.03, -1.1], "species'_gain_of_bader_electrons_with_the_hole": 0.36, "range_of_the_like_atoms'_initial-state_shifts_from_this_one_eV": [0.0, 0.18], "correction_for_the_hole's_images_already_included_eV": -0.2}}, {"line": "C 1s", "atom": "C6", "which_is": "C in Ru(EtCp)2, bonded to 2 H and 2 C", "atoms_like_it_with_itself": 2, "bond_lengths_ang": {"H": [1.09, 1.1], "C": [1.51, 1.53]}, "height_over_the_clean_face's_outermost_heavy_atom_ang": 2.8, "binding_energy_eV": {"r²SCAN": 284.91, "RPBE": 284.95, "PBEsol": 284.86}, "shifts": [{"from": "free Ru(EtCp)2's C bonded to 2 H and 2 C", "eV": {"r²SCAN": -0.31, "RPBE": -0.39, "PBEsol": -0.31}, "initial-state_part_in_r²SCAN_eV": 1.14, "final-state_part_in_r²SCAN_eV": -1.45}], "in_r²SCAN": {"bader_charge_without_and_with_the_hole_e": [0.11, -1.09], "species'_gain_of_bader_electrons_with_the_hole": 0.36, "range_of_the_like_atoms'_initial-state_shifts_from_this_one_eV": [0.0, 0.09], "correction_for_the_hole's_images_already_included_eV": -0.13}}, {"line": "Ru 3d5/2", "atom": "Ru7", "which_is": "surface Ru bonded to H and 9 Ru, and to C of the species", "atoms_like_it_with_itself": 1, "bond_lengths_ang": {"H": [1.96], "Ru": "2.58 to 2.72", "species C": [2.34]}, "height_over_the_clean_face's_outermost_heavy_atom_ang": -1.2, "binding_energy_eV": {"r²SCAN": 279.6, "RPBE": 279.63, "PBEsol": 279.66}, "shifts": [{"from": "the substrate's own line", "eV": {"r²SCAN": -0.39, "RPBE": -0.36, "PBEsol": -0.34}, "initial-state_part_in_r²SCAN_eV": -0.39, "final-state_part_in_r²SCAN_eV": 0.0}], "in_r²SCAN": {"bader_charge_without_and_with_the_hole_e": [0.06, -0.23], "correction_for_the_hole's_images_already_included_eV": 0.0}}], "agreement_of_the_functionals": {"shifts_whose_sign_they_agree_on": 5, "shifts_whose_sign_they_disagree_on": 0, "other_shifts_within_0.1_eV_of_zero_in_one_or_more": 3, "their_mean_span": "0.10 eV, or 53% of the shifts' mean size"}, "clean_face's_top_atoms'_binding_energies_in_r²SCAN_eV": ["Ru bonded to O and 9 Ru, 1.1 Å deep: 280.10", "Ru bonded to 9 Ru, 1.2 Å deep: 279.49", "Ru bonded to 12 Ru, 3.2 Å deep: 280.20"], "structure": {"about": "In Å, with z along the outward normal. The atoms with lines are numbered, and the rest of the species and the slab's nearest atoms follow.", "cell_ang": [[10.788, 0.0, 0.0], [-5.394, 9.343, 0.0], [0.0, 0.0, 24.0]], "atoms": ["Ru1 0.00 0.00 0.00", "C2 0.94 -0.35 -1.93", "C3 -0.91 1.83 0.77", "C4 -2.19 -0.07 0.34", "C5 2.67 -3.82 0.15", "C6 -3.20 -1.01 -0.25", "Ru7 0.91 -0.24 -4.27", "C -1.82 1.22 -0.15", "C -4.27 -0.32 -1.09", "C -1.48 -0.26 1.57", "C -0.70 0.90 1.84", "H -2.16 1.67 -1.07", "H -2.71 -1.78 -0.86", "H -3.69 -1.54 0.57", "H -4.75 0.50 -0.56", "H -5.04 -1.03 -1.40", "H -3.82 0.12 -2.00", "H -1.55 -1.14 2.20", "H -0.07 1.06 2.71", "H -0.46 2.80 0.67", "C 2.17 -0.39 0.03", "C 1.49 -1.65 -0.07", "C 1.68 -2.85 0.79", "C 0.70 -1.61 -1.25", "C 1.83 0.42 -1.09", "H 2.85 -0.11 0.83", "H 2.03 -2.54 1.78", "H 0.71 -3.35 0.94", "H 3.64 -3.35 -0.01", "H 2.31 -4.15 -0.83", "H 2.81 -4.71 0.78", "H 0.05 -2.41 -1.59", "H 0.12 0.17 -2.52", "H 2.17 1.42 -1.29", "Ru -4.48 -0.24 -4.29", "O -1.80 -1.79 -3.09", "Ru 0.91 -1.82 -6.31", "Ru 2.28 0.55 -6.31", "Ru -0.47 0.56 -6.31", "Ru -1.80 -0.15 -4.24", "Ru -0.53 2.07 -4.22", "O 0.91 2.87 -3.08", "Ru -0.37 -2.63 -4.24", "Ru 2.19 -2.63 -4.22", "Ru 3.61 -0.15 -4.22", "Ru 2.34 2.06 -4.23", "O -7.17 -1.80 -3.08", "O -4.48 2.87 -3.07", "Ru -3.06 2.06 -4.22", "Ru -5.75 -2.63 -4.22", "Ru -3.22 -2.62 -4.22"]}, "run_times": ["the ground state of a slab in VASP, in PBEsol and then RPBE and then r²SCAN (101 atoms): 2,399 s on 16 vCPUs (AMD EPYC).", "a core hole of a slab in VASP, in PBEsol and then RPBE and then r²SCAN, 7 runs (101 atoms): 1,505 to 3,126 s each on 16 vCPUs (AMD EPYC, Intel Xeon)."]}